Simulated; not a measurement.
{"formula": "Ca2Pt3Al4Si", "space_group": "P-4m2", "property": "optical response and colour of a metal", "method": {"name": "r²SCAN", "program": "our DFT code", "known_error": "In our tests on 21 metals, its reflectance near 633 nm missed the measured one by 4 percentage points in the median, but by 19 to 28 in copper, TiN and AuAl₂, and in an earlier test by 38 in VN."}, "notes": ["The spectrum is that of independent particles, without local fields or spin–orbit coupling. The free electrons' damping isn't calculated, but taken as 0.1 eV. The transitions between bands are smeared by 0.1 eV, and their lifetimes, which would smooth peaks and dips, are left out.", "A reflectance is a flat surface's at normal incidence, and the colour is that of its mirror reflection in daylight. They and ε are means over polarisations. The film is free-standing and has that mean ε, and the sunlight is AM1.5G. The sphere is far smaller than the wavelength, and a value for a range is a mean over photon energy. The dip is the lowest clear local minimum from 390 to 750 nm, and its place is only rough.", "The lowest plasmon is taken as the first energy at which ε₁ rises through zero with an ε₂ under 2, or under 5 if that zero is sharp. The strongest peak of energy loss can lie far higher. Over 8 eV ε₁ often grazes zero, so the plasmon can be many eV wide, and another zero could have counted. Its energy hasn't been tested against measurement."], "structure": {"cell": {"a": 4.176, "c": 10.671}, "sites": [["Ca", "2g", 0, 0.5, 0.2465], ["Pt", "1a", 0, 0, 0], ["Pt", "2g", 0, 0.5, 0.632], ["Al", "1c", 0.5, 0.5, 0.5], ["Al", "1d", 0, 0, 0.5], ["Al", "2g", 0, 0.5, 0.8654], ["Si", "1b", 0.5, 0.5, 0]], "relaxed_in": "r²SCAN", "starting_structure": "a calculated one from the Alexandria database"}, "values": {"unscreened_plasma_energy_of_free_electrons_eV": 5.28, "least_unscreened_plasma_energy_over_polarisations_eV": 3.11, "polarisation_of_plasmon_and_onset": "across c", "lowest_plasmon_eV": 14.62, "interband_onset_eV": null, "reflectance_percent": {"450 nm": 59, "550 nm": 70, "633 nm": 61, "650 nm": 59}, "permittivity_at_633_nm": {"ε1": -5.9, "ε2": 21}, "dip_in_reflectance": {"wavelength_nm": 670, "reflectance_percent": 59}, "interband_ε2": {"0.5 eV": 86, "0.75 eV": 43, "1 eV": 35, "1.25 eV": 26, "1.5 eV": 17, "2 eV": 21, "3 eV": 6.1, "5 eV": 6.6}, "plasmonic_quality_−ε1/ε2_at_633_nm": 0.27, "colour_CIELAB": {"L*": 86, "a*": -8, "b*": 6, "C*": 10}, "sunlight_absorbed_by_an_opaque_piece_percent": 32, "daylight_through_a_10_nm_film_percent": 24, "width_of_hyperbolic_range_eV": 0.0, "absorption_of_a_small_sphere_in_water_um2_per_um3": {"400 to 700 nm": 24, "700 to 1350 nm": 4.8}, "mean_interband_ε2_from_800_to_2500_nm": 37}, "ground_state": {"method": "r²SCAN", "program": "our DFT code", "energy_above_hull_meV_per_atom": 87, "magnetic_order": "none"}, "repeats": [{"of": "a metal's optical spectrum", "report": ["Where the record gives no value, any figure that this repeat has for it isn't a value either.", "Optical spectrum by independent particles, in VASP with r²SCAN, on the structure that r²SCAN relaxed in our DFT code, without local fields or spin–orbit coupling. It takes from our DFT code what the highest bands add to ε₁. The free electrons' damping isn't calculated, but taken as 0.1 eV. VASP smears the transitions by 0.24 eV, against 0.1 in our DFT code, so more of the lowest ones' absorption can show at 0.5 eV.", "The free electrons' plasma energy is 5.23 eV (6.0 across c and 3.1 along c). The plasmon is given for light polarised across c, where the crystal conducts best. With the other transitions, the lowest plasmon lies at 14.64 eV, where that polarisation's ε₁ rises through zero and ε₂, with the free electrons' part, is 0.92.", "The transitions between bands give a mean ε₂ of 78 at 0.5 eV, 35 at 1 eV, 19 at 2 eV, 6.5 at 3 eV and 6.4 at 5 eV. Up to 8 eV, it has a peak of 8.2 at 3.9 eV. For light polarised across c, their ε₂ is already over 1 at 0.3 eV, the lowest energy that is looked at, so no onset is given. A clear window, in which it stays under 1 just above the plasmon, is looked for only where the plasmon lies under 5 eV.", "At 633 nm (1.96 eV) the mean ε is −7.0 + 20i, so that −ε₁/ε₂ is 0.36, and a flat surface reflects 61%, as a mean over polarisations.", "It reflects 60% at 450 nm, 66% at 550 nm and 61% at 650 nm, with a dip to 61% at 659 nm. In daylight that is a lightness L* of 84, with a* = −5 (red is positive and green negative) and b* = 5 (yellow is positive and blue negative), for a chroma of 7.", "An opaque piece absorbs 32% of sunlight (AM1.5G), and a free film 10 nm thick, with its ε averaged over directions, would pass 25% of daylight.", "A sphere of it in water, far smaller than the wavelength, has a cross-section for absorption, in μm² for each μm³, of 24 from 400 to 700 nm and 4.7 from 700 to 1350 nm, as means over photon energy. Between 0.5 and 5 eV its most prominent peak is at 3.12 eV, where it is 52 and ε is −2.9 + 6.1i for the polarisation that absorbs most. By 5 eV it has risen further, to 76. The sphere's plasmon needs ε₁ near −3.5 and a small ε₂.", "From 800 to 2500 nm the transitions between bands give a mean ε₂ of 38. Within that range their ε₂ is 78 at 0.5 eV, 49 at 0.75 eV, 35 at 1 eV, 26 at 1.25 eV and 20 at 1.5 eV.", "From 3.36 eV to 4.14 eV, ε₁ is negative for one polarisation and positive for another, and that is the widest of several such stretches. But to count as hyperbolic it has to be larger in size than ε₂ in both, and no such range is 0.05 eV wide. Within that stretch it comes nearest at 3.71 eV, where ε is −1.4 + 8.0i across c and 1.5 + 8.2i along c.", "These values are from the mean of the spectra on several k-meshes, whose plasma energies are 5.2, 5.2 and 5.3 eV."]}], "notes_on_the_results": {"notes": ["The free electrons' plasma energy is 5.28 eV (6.1 across c and 3.1 along c). The plasmon is given for light polarised across c, where the crystal conducts best. With the transitions between bands, the lowest plasmon lies at 14.62 eV, where that polarisation's ε₁ rises through zero and ε₂, with the free electrons' part, is 0.91.", "Up to 8 eV, the mean ε₂ of the transitions between bands has local peaks of 21 at 2.0 eV and 8.5 at 3.9 eV. For light polarised across c, the ε₂ of the transitions between bands is already over 1 at 0.3 eV, the lowest energy that is looked at, so no onset is given. A clear window, in which it stays under 1 just above the plasmon, is looked for only where the plasmon lies under 5 eV.", "Between 0.5 and 5 eV, a small sphere of it in water absorbs with its most prominent peak at 3.15 eV, where its cross-section for each volume is 57 μm² per μm³ and ε is −2.6 + 5.5i for the polarisation that absorbs most. By 5 eV that cross-section has risen further, to 73. The sphere's plasmon needs ε₁ near −3.5 and a small ε₂.", "From 3.33 eV to 4.05 eV, ε₁ is negative for one polarisation and positive for another, and that is the widest of several such stretches. But to count as hyperbolic it has to be larger in size than ε₂ in both, and no such range is 0.05 eV wide. Within that stretch it comes nearest at 3.84 eV, where ε is −1.8 + 8.1i across c and 2.1 + 9.2i along c."]}, "run_times": {"this_property": ["Our DFT code, r²SCAN single point with independent-particle optics (10 atoms, 324 k-points, 162-point k-mesh for the optics, 129 bands, k·p interpolation between the k-points): 94 s on 4 vCPUs (AMD EPYC)."]}}